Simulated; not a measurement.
{"formula": "Ba2Am(BO3)2", "space_group": "C2/m", "property": "orbital make-up of the electronic states", "method": {"name": "r²SCAN, with Löwdin's projections of the states", "program": "our DFT code", "known_error": "In our tests on 61 crystals, our DFT code and VASP agreed within 0.05 eV on a centre and 1 point on a share nine times in ten, but another choice of orbitals often changes a share by 10 to 60% of itself, and typically moves a centre by 0.1 eV, or by 0.3 for an early metal's d and 0.7 for a metal's p."}, "notes": ["Our DFT code projects the states on free atoms' orbitals, made orthogonal by Löwdin's method, and our own script averages over energy, so counts and shares are approximate.", "A shell's centre is the mean energy of the middle 80% of its filled states, over all its element's atoms, and its marks are the means around their 10% and 90% points. Its count includes its share of the bonds, so a formally empty shell has one too.", "What a shell has below the lowest energy that is counted, as in the 2s bands of N, O and F, is left out, so its count can be short.", "Energies are from the Fermi level, and states are counted down to −12 eV, or −17 for Ba 5p. A shell may have gaps between its marks, so its centre is a mean and needn't be a level. Weight in a distant band can pull a mark far out, and the centre too.", "In reality the 5f states of Am are much changed by spin–orbit coupling and by correlation, which are left out, so their figures are only a rough guide.", "Densities of states are of both spins, and are converged to about 5%, except beside narrow peaks and in dips. Those at the Fermi level are averaged over about 0.1 eV, so beside a steep edge they take in its tail.", "The rest of the states lies in shells that aren't named, such as most elements' outer s, or in no orbital, as between the atoms. Most metals' empty p shells aren't projected on, so their neighbours' counts and shares take in part of that weight.", "The empty d shell of Ba is projected on for the shares, and not for the counts.", "The d shells of Ba and Am are wide enough to take in part of the neighbours' states, so their weight in the filled states and at the Fermi level can be too high.", "These states are calculated without spin–orbit coupling, which would split Ba 5p.", "The remaining notes are on the crystal's structure and ground state.", "Nearly all the compounds of Am from which the hull is built are copies of like elements' compounds, so a missing competing phase is likelier than usual.", "A partly filled 5f shell has several states in r²SCAN, and a calculation can end in one that is up to 0.1 eV per atom above the lowest, with another gap and another ranking of the magnetic orders. In our tests against measurement, r²SCAN bound trivalent americium too weakly, by about 0.8 eV for each Am atom, and tetravalent by 0.4. So it can make americium divalent where it really isn't.", "The ground state's moments on americium are the spins alone, without the orbital moments that spin–orbit coupling brings. In trivalent americium, the usual kind, the orbital moment cancels the spin, so americium may really have no moment.", "r²SCAN can give a metal moments that are too large, or that the real one lacks, and can choose the wrong order."], "caution": "The crystal's structure or ground state is in some doubt; see the notes after the results.", "values": {"filled_shells": {"Ba 5p": {"electrons_per_atom": 5.9, "centre_eV": -14.66, "lower_mark_eV": -15.1, "upper_mark_eV": -13.6}, "Am 6d": {"electrons_per_atom": 1.0, "centre_eV": -6.6, "lower_mark_eV": -9.1, "upper_mark_eV": -4.3}, "Am 5f": {"electrons_per_atom": 6.9, "centre_eV": -0.4, "lower_mark_eV": -0.9, "upper_mark_eV": -0.2}, "B 2p": {"electrons_per_atom": 1.1, "centre_eV": -7.82, "lower_mark_eV": -8.4, "upper_mark_eV": -6.8}, "O 2p": {"electrons_per_atom": 5.0, "centre_eV": -6.18, "lower_mark_eV": -8.8, "upper_mark_eV": -4.5}}, "states_at_the_fermi_level_per_eV_per_atom": null, "mean_states_per_eV_per_atom_in_ranges_from_the_fermi_level": {"−1.5 to 0 eV": 0.42, "−0.3 to 0 eV": 0.73, "0 to 0.3 eV": 0.03, "0 to 1.5 eV": 0.15}, "shares_at_the_fermi_level_percent": {"Am 5f": 87, "O 2p": 5, "Ba 5d": 3, "Am 6d": 1, "the rest": 3}, "states_at_the_fermi_level_per_eV_per_atom_of_its_element": null}, "structure": {"cell": {"a": 9.862, "b": 5.46, "c": 6.971, "beta": 120.03}, "sites": [["Ba", "4i", 0.2062, 0, 0.6851], ["Am", "2a", 0, 0, 0], ["B", "4i", 0.4487, 0, 0.2539], ["O", "4i", 0.2881, 0, 0.1644], ["O", "8j", 0.0306, 0.2809, 0.2964]], "relaxed_in": "r²SCAN", "starting_structure": "a guess, made by putting other elements into another crystal's structure, with its cell estimated from like compounds, by learned potentials and a fit to DFT's volumes"}, "ground_state": {"method": "r²SCAN", "program": "our DFT code", "energy_above_hull_meV_per_atom": 22, "magnetic_order": "ferromagnetic", "kind_of_order_is_decided_in_this_method": false}, "notes_on_the_results": {"notes": ["No value is given for the states at the Fermi level, since the states vary too steeply with energy there for an average to describe them.", "Within 1.5 eV of the Fermi level the density of states, per eV and atom and averaged over about 0.1 eV, is highest (1.81) at −0.50 eV. It stays above half of that from −0.58 to −0.18 eV. Unaveraged, it is under 0.002, as in a gap or a very light band, from about −4.05 to −0.60 eV.", "The remaining notes are on the crystal's structure and ground state.", "The magnetic order is undecided, since the lowest states are too close to rank with confidence.", "r²SCAN puts the filled 5f levels of americium too high and the empty ones too low, which can close a gap, and then makes its magnetic order unreliable. Such salts are usually insulators, so the real crystal may well have a gap."]}, "run_times": {"this_property": ["Our DFT code, r²SCAN single point with density of states, 2 runs (11 atoms, 8×8×8 k-mesh, 14×14×14 k-mesh for the density of states, spin-polarised): 2.0 to 2.9 min each on 16 vCPUs (Intel Xeon).", "Of these, the runs added for the analysis of the shells (methods run: r²SCAN) used 33 vCPU-minutes.", "Of these, the runs added for the analysis of the Fermi level (methods run: r²SCAN) used 47 vCPU-minutes.", "A calculation may also rest on runs that weren't added for it."]}}